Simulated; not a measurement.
{"film": "amorphous Sc₂O₃", "guest": "Zr", "method": "Plane-wave PAW DFT in our DFT code, at Γ, in fixed periodic cells with one added atom of the guest. Many starts were proposed by a learned potential, and r²SCAN found every structure here, with a cutoff of 330 eV, coarse grids and a held total spin. Energies are single points at those structures, with a free spin and the program's search for lower electronic states, in r²SCAN, r²SCAN+rVV10 and PBEsol at 570 eV, and in HSE06 and DD-PBE0 at 510 eV. (The cutoffs are smooth, and the program's warnings quote their upper ends, 10% higher.) Another method may prefer another site, spin or path than r²SCAN's. DD-PBE0 is PBE0 with 1/ε∞ of exact exchange, here 0.23. A full shell with a wide gap was tested for a magnetic state only in r²SCAN. There is no spin–orbit coupling, and no thermal or zero-point term. A cell's highest filled and lowest empty Kohn–Sham levels are given where they lie at the guest, shifted for its images, which can put them outside the gap.", "cells": "The film is modelled by 6 periodic cells, with no surface, which were chosen from 11 for a low energy and a wide gap. First the learned potential PET-MAD-S 1.6 quenched them from the melt at a median rate of about 300 K/ps, with springs to keep hot anions from pairing. r²SCAN, in an earlier build of our DFT code, then aged each by keeping whichever of over 100 local disturbances lowered it, and r²SCAN+rVV10 relaxed it to zero stress. This record uses 2 of them.", "check_against_measurements": "We found no measured energy of solution or charge level to check these against. Ten ions' bonds in silica, two silicate glasses and As₂Se₃ were a mean of 3.7% from those in X-ray absorption, and mostly too long, which missed our mark of 3%. The measured ions have compensating charges nearby, which these lack, and six are in a glass of another composition.", "known_errors": "Cells scatter by a median 0.14 eV, and in 10 trials another seed's first search moved the stablest energy by a mean of 0.15 eV (each about 6% of a typical one), and at worst by 0.65 eV. In cells four times as large, 9 energies at charge +1 moved by a mean of 0.02 eV (about 1%), 16 at +2 by 0.10 eV (2%), and 10 at higher charges by 0.25 eV (5%), and at worst by 0.53 eV. About a tenth of charged sites have a potential that is centred away from the guest, and can be further off. VASP's r²SCAN, at the same structures, differed from 21 energies of solution by a mean of 0.04 eV (1.5%). A search twice as hard found a site over 0.1 eV lower for 16 of 81 charges, and ended that much higher for 3. Real films have rarer and deeper sites, and other defects, than a few small cells do, and their density may differ.", "film_alone": {"atoms_in_a_cell": {"O": 63, "Sc": 42}, "density_g_per_cm3": 3.88, "r²SCAN_permittivity_at_Γ_as_a_median_of_three_cells": {"static": 20.17, "optical": 4.29}, "gap_at_Γ_eV": {"r²SCAN": 4.35, "r²SCAN+rVV10": 4.34, "PBEsol": 3.83, "HSE06": 5.58, "DD-PBE0": 6.14}}, "definitions": "An energy of solution is that of moving one atom from its own crystal (hcp Zr, relaxed in each semilocal method on a dense mesh), or from the vacuum, to the lowest site found in a cell. Any electrons go to or from the middle of that method's gap. A real contact sets another Fermi level, and each eV higher adds the charge × 1 eV, so a negative energy needn't mean that the metal dissolves. A charge is the whole cell's, and needn't be the guest's oxidation state. Its images are corrected by Kumagai and Oba's scheme. Charges from 0 to +4 were tried. A learned potential relaxed over 100 starts in a cell, in its voids and its bonds, and at each charge r²SCAN relaxed the lowest few and some others. In cell 1 r²SCAN also started from low sites found there for Pt, Re and V. In cell 2 r²SCAN also started from low sites found there for V, Re and Pt. The guest replaces no atom, so a slow reaction with the film could end lower. A charge has values only if r²SCAN leaves no loose electron, hole or spin in the film in at least half of the cells, though the film's own bonds may take up or give a pair of electrons. A level under 0 or over the gap lies in a band. Two of the film's atoms count as bonded up to 0.33 Å over their covalent radii's sum, unless both are Si, Ge, B or P and they share two or more N, O or C neighbours. A bond is listed as broken or made only if their distance also changes by over 0.5 Å, and a metal's contacts with metals, Si or Ge aren't listed.", "references'_moments_μB": {"the_free_atom": 4.0}, "methods_agree_on": {"the_sign_from_its_crystal": true, "the_sign_from_the_free_atom": true}, "run_times": ["the guest's starting places, by geometry alone, 2 runs: 6 to 10 s each on 4 vCPUs (AMD EPYC 9755).", "relaxations with a learned potential, and not DFT, 20 runs (106 atoms): 5 to 22 s each on one shared H100.", "relaxations at each charge, in r²SCAN at the searches' cutoff, in our DFT code, 2 runs (106 atoms): 74 to 124 s each on one H100.", "relaxations at each charge, in r²SCAN at the searches' cutoff, in our DFT code, 8 runs (106 atoms): 87 to 943 s each on 4 vCPUs (AMD EPYC 9755, AMD EPYC 9845).", "single points in r²SCAN, then r²SCAN+rVV10, then PBEsol, with the search for lower states, in our DFT code, 8 runs (105 to 106 atoms): 90 to 699 s each on 8 vCPUs (AMD EPYC, AMD EPYC 9755).", "single points in HSE06, then DD-PBE0, with the search for lower states, in our DFT code, 2 runs (105 atoms): 17 to 23 s each on one H200.", "relaxations of the film with the guest taken out, in r²SCAN at the searches' cutoff, in our DFT code, 2 runs (105 atoms): 299 to 1,032 s each on 4 vCPUs (AMD EPYC 9755).", "single points in r²SCAN, with the search for lower states, in our DFT code, 2 runs (105 atoms): 273 to 313 s each on 8 vCPUs (AMD EPYC 9755).", "single points in HSE06, then DD-PBE0, with the search for lower states, in our DFT code, 6 runs (106 atoms): 17 to 54 s each on one H100.", "the free atom in r²SCAN, in our DFT code (1 atoms): 1,480 s on 8 vCPUs (AMD EPYC 9755).", "the free atom in r²SCAN+rVV10, in our DFT code (1 atoms): 1,393 s on 8 vCPUs (AMD EPYC 9755).", "the free atom in PBEsol, in our DFT code (1 atoms): 1,204 s on 8 vCPUs (AMD EPYC 9755).", "the free atom in HSE06, in our DFT code (1 atoms): 2,988 s on 8 vCPUs (AMD EPYC 9755).", "the free atom in DD-PBE0, in our DFT code (1 atoms): 1,494 s on 8 vCPUs (AMD EPYC 9755).", "the guest's own crystal, relaxed in r²SCAN, in our DFT code (2 atoms): 22 s on 8 vCPUs (AMD EPYC 9755).", "the guest's own crystal, relaxed in r²SCAN+rVV10, in our DFT code (2 atoms): 23 s on 8 vCPUs (AMD EPYC 9755).", "the guest's own crystal, relaxed in PBEsol, in our DFT code (2 atoms): 19 s on 8 vCPUs (AMD EPYC 9755)."]}